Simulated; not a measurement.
{"formula": "Cs2KBi2Cl9", "space_group": "P321", "property": "band gap", "method": {"name": "HSE06, without phonons or spin–orbit coupling, but for the values that name the coupling", "program": "dft", "known_error": "In our tests on 56 compounds of Tl, Pb or Bi, HSE06 without spin–orbit coupling missed the measured gap by 0.5 eV on average, and was usually too wide."}, "notes": ["The change that spin–orbit coupling makes to the gap is from HSE06 made self-consistent with it.", "In our tests on 16 gaps under 4 eV, HSE06 with the coupling was 0.2 eV narrower than measured on average, and it can be 1 eV narrower in an ionic crystal."], "values": {"band_gap_eV": 4.1, "gap_type": "direct", "valence_top_at": "Γ", "conduction_bottom_at": "Γ", "least_direct_gap_eV": 4.1, "band_gap_with_spin_orbit_eV": 2.95, "gap_type_with_spin_orbit": "indirect", "least_direct_gap_with_spin_orbit_eV": 3.1}, "structure": {"cell": {"a": 7.504, "c": 9.363}, "sites": [["Cs", "2d", "1/3", "2/3", 0.3421], ["K", "1a", 0, 0, 0], ["Bi", "2d", "1/3", "2/3", 0.8132], ["Cl", "3e", 0.423, 0, 0], ["Cl", "6g", 0.1456, 0.8123, 0.6642]], "relaxed_in": "r²SCAN+rVV10", "starting_structure": "a calculated one, made by putting other elements into a structure from the Materials Project or the Crystallography Open Database and relaxing it with the learned potential PET-OMat"}, "ground_state": {"method": "r²SCAN+rVV10", "program": "dft", "energy_above_hull_meV_per_atom": 28, "band_gap_eV": 3.62, "band_gap_with_spin_orbit_eV": 2.51, "magnetic_order": "none"}, "run_times": {"this_property": ["HSE06 single point with band energies, 2 runs (14 atoms): 14 s (9 k-points, bands at 2 k-points) and 37 s (18 k-points, bands at 3 k-points) on 16 vCPUs (AMD EPYC).", "HSE06+SOC single point with band energies (14 atoms, 9 k-points, bands at 2 k-points): 4.0 min on 16 vCPUs (Intel Xeon).", "Together these used 77 vCPU-minutes."]}}